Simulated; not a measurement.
{"material": "amorphous Sb₄₅Ge₂₅Te₁₆Se₁₄", "nominal_atomic_percent": {"Ge": 25.0, "Sb": 45.0, "Se": 14.0, "Te": 16.0}, "how_its_cells_were_made": "A learned potential (a NEP) cooled 6 melts of about 100 atoms (starting temperature 1200 K) at 0.7 K/ps, under 0.3 GPa, and another, PET-MAD, annealed them. VASP, in r²SCAN+rVV10 without spin, then relaxed each glass's atoms and volume at 0 K. The melts were cooled under a load, which was chosen to bring six trial glasses near their measured densities. So fast a quench leaves more disorder than a real glass has, and the composition may really crystallise or unmix.", "cell": "Number 5 of 6. One cell's values scatter about the glass's.", "atoms_in_the_cell": {"Ge": 25, "Sb": 44, "Se": 14, "Te": 16}, "structure": {"method": "A learned potential's quench, last relaxed in r²SCAN+rVV10 by our DFT code.", "cubic_cell_side_angstrom": 14.537, "positions_angstrom": {"Ge": [[4.88, 9.47, 12.75], [4.5, 7.37, 9.65], [0.66, 14.29, 7.02], [13.08, 2.48, 5.58], [0.76, 4.71, 10.5], [10.21, 0.8, 12.72], [2.82, 1.61, 9.89], [2.96, 6.36, 13.55], [4.89, 7.09, 12.13], [2.84, 9.58, 2.1], [9.16, 2.53, 3.77], [0.87, 13.12, 4.82], [0.96, 7.65, 7.45], [7.9, 0.05, 13.35], [8.91, 3.01, 0.52], [4.75, 12.79, 0.3], [1.8, 0.89, 13.92], [8.61, 5.52, 8.86], [2.07, 5.12, 4.63], [14.46, 5.59, 8.35], [12.07, 6.2, 8.15], [5.89, 1.09, 12.24], [2.62, 11.45, 0.45], [11.85, 8.59, 8.86], [4.11, 10.74, 3.86]], "Sb": [[10.59, 11.26, 13.55], [4.39, 5.06, 8.28], [2.92, 7.48, 5.6], [8.58, 8.45, 13.9], [5.17, 0.26, 9.81], [11.63, 14.48, 2.46], [9.97, 14.35, 5.72], [3.95, 12.58, 11.09], [5.79, 9.07, 0.68], [8.23, 5.11, 3.41], [5.92, 5.04, 5.16], [7.51, 10.51, 2.58], [0.94, 8.76, 3.85], [0.82, 13.38, 0.95], [3.32, 4.06, 10.75], [9.47, 8.19, 2.09], [7.34, 6.06, 12.81], [13.77, 9.79, 7.29], [8.62, 6.97, 6.59], [6.78, 3.51, 8.93], [9.37, 9.35, 8.05], [6.4, 11.15, 11.3], [2.22, 0.17, 3.16], [2.03, 10.87, 5.61], [3.76, 7.18, 1.48], [2.56, 1.69, 7.21], [1.48, 3.23, 0.92], [0.67, 3.81, 6.53], [12.01, 6.65, 0.72], [11.59, 10.15, 1.48], [9.88, 12.6, 9.61], [13.64, 2.79, 11.4], [6.96, 12.26, 6.76], [12.48, 0.56, 14.21], [11.21, 6.17, 5.59], [13.81, 4.23, 13.91], [10.2, 10.39, 5.51], [0.87, 0.49, 11.39], [11.55, 12.35, 7.11], [3.25, 11.13, 8.58], [8.27, 14.45, 8.13], [7.2, 12.09, 13.91], [0.44, 6.49, 12.51], [10.83, 6.91, 12.64]], "Se": [[10.8, 3.21, 1.94], [3.53, 4.1, 14.15], [6.12, 9.54, 4.55], [7.95, 0.9, 1.05], [13.06, 0.83, 7.31], [6.98, 2.98, 6.34], [4.3, 0.64, 14.25], [9.71, 3.17, 12.83], [12.35, 8.88, 5.22], [10.79, 4.68, 9.46], [7.97, 13.13, 4.52], [5.98, 3.39, 12.08], [7.16, 4.53, 1.11], [9.99, 12.44, 1.4]], "Te": [[11.07, 0.6, 10.27], [8.01, 7.51, 10.46], [3.98, 3.57, 3.75], [13.95, 1.82, 3.22], [5.59, 9.26, 8.22], [4.83, 13.19, 2.96], [4.32, 13.33, 6.84], [0.56, 12.6, 8.98], [13.05, 12.64, 12.99], [13.98, 8.6, 0.5], [12.21, 9.1, 11.45], [1.99, 8.34, 9.78], [10.56, 3.29, 5.99], [0.64, 5.83, 2.6], [2.28, 10.12, 12.8], [13.12, 12.34, 3.8]]}}, "density": {"method": "The volume that VASP's r²SCAN+rVV10 gave after the learned potential's quench.", "known_error": "It was about 4% under the measured density in 32 chalcogenide glasses and films.", "g_per_cm3": 5.58}, "thermal_conductivity": {"method": "Calculated by the harmonic theory of Allen and Feldman, in r²SCAN+rVV10 without spin, by our plane-wave PAW DFT code. That relaxed the cell's atoms again at its volume, to 0.003 eV/Å, and found its force constants by perturbation theory, at 300 eV and Γ. They were interpolated to 4×4×4 wavevectors. The long-ranged forces of the Born charges are left out in this cell, where the filled and empty levels at that k-point, which may be a defect's, lie within 0.5 eV, and the levels there are smeared by 0.05 eV. A mode's diffusivity sums its couplings to the others by the heat flux, and we gave that sum's delta function a Gaussian's standard deviation of 0.34 meV, which is four spacings of the lower half of the modes. The modes have Bose–Einstein statistics, and the structure is frozen at every temperature. Anharmonicity, the long free paths of sound waves, any electrons' heat and a film's interfaces are left out.", "known_error": "It usually reads low, and it failed its check on changes. For about 35 chalcogenide glasses and films at room temperature, it gave a median of about 0.75 of the measured value, and 0.6 to 1.15 for eight in ten. Most bulk selenides read about 0.7, as did Ge₂Sb₂Te₅, the best-measured film, while one laboratory's films and two Te-rich glasses mostly read high. It followed the changes among bulk Ge–Ga–Se glasses, but among like tellurides it did worse than assuming none. Other temperatures are unchecked, and many such glasses soften or crystallise below 600 K.", "at_300_k_w_per_m_k": 0.153, "along_x_y_and_z_at_300_k_w_per_m_k": [0.143, 0.151, 0.164], "by_temperature_w_per_m_k": {"100 K": 0.143, "150 K": 0.149, "200 K": 0.151, "250 K": 0.152, "300 K": 0.153, "400 K": 0.153, "500 K": 0.154, "600 K": 0.154}}, "run_times": ["r²SCAN+rVV10 relaxation, perturbation theory and Allen–Feldman sums in our DFT code (99 atoms): 1,122 s on 16 vCPUs (AMD EPYC)."]}